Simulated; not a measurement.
{"material": "amorphous Hf₀.₇La₀.₃O₁.₅₉N₀.₁₈ on GaN", "family": "amorphous insulators on GaN and silicon carbide", "design": {"channel": "GaN", "host": "Hf", "guest": "La", "share": 0.3, "nitrogen": 0.1}, "what": "one periodic stack of amorphous Hf₀.₇La₀.₃O₁.₅₉N₀.₁₈ and GaN(0001), with two interfaces", "formula": "Ga120Hf26La11H18N127O67", "method": "Quenched from the melt with the learned potential PET-MAD, and partly relaxed in r²SCAN with the channel's inner planes held. The barriers use this stack's line-up, HSE06 edges for the channel, and dielectric-dependent PBE0 edges for the vibrating glass. The channel is two mirrored halves, whose backs are capped with hydrogen and face each other across a gap.", "check_against_measurements": {"summary": "Barriers for holes were compared with 18 photoemission values from three groups, mostly of simple oxides on GaN. A change of insulator within one group's values was 0.63 eV off, against 1.03 eV for predicting no change, but among the metal oxides alone it was hardly better than predicting no change. Barriers for electrons failed the same check (1.6 eV off, no better than no change), and oxynitrides, the interface's own dipole and the other properties are unchecked.", "properties": {"barrier for holes": {"bar": "missed, with an error in a change of 0.63 eV, where 0.5 was allowed and predicting no change gives 1.03", "least_change_taken_as_resolved": "0.65 eV"}}, "failed": {"barrier for electrons": "an error in a change of 1.63 eV, against a bar of 0.50 and 1.60 for predicting no change"}}, "known_limit": "Against 12 measured cases on GaN and SiC, ten of this method's conduction edges were within about 0.8 eV, as often high as low. MgO's was about 3 eV too low, and that of an oxide of Al and Ti 1.5 eV too high. So a change in the barrier for electrons between insulators was no better than predicting none.", "caveats": ["By our own rule, a cell is partly crystallised if its cations' strongest Bragg peak is over half a perfect crystal's. Glassy ones have 0.15 to 0.4 of it, and some lie between.", "The hybrid's gaps of these glasses can miss those of real films by about 2 eV either way. Silica's is 9.9 eV against a measured 8.9 (Afanas'ev and Stesmans, 2000), and MgO's barriers on GaN are 2.3 eV for holes and 0.1 for electrons, against a measured 1.2 and 2.8 (Supardan and colleagues, 2019)."], "against_photoemission": "This very pair wasn't compared. In the check's HfO₂ on GaN, the barrier for holes is 0.31 eV above the median of 2 series of measurements (whose values span 1.3 eV). Nitrogen moves the valence edge, and this design may miss by another amount.", "quench_ps": 13.8, "partly_crystallised": false, "strongest_bragg_peak_of_the_cations": 0.301, "barriers_ev": {"electrons": 2.222, "holes": -0.282}, "r2scan_gap_at_one_k_point_ev": 1.478, "largest_force_left_ev_angstrom": 1.346, "structure_from_learned_potential": {"lattice_angstrom": [[9.567, 5.524, 0.0], [-9.567, 5.524, 0.0], [0.0, 0.0, 46.039]], "sites_fractional": [["Ga", 0.0119, 0.5057, 0.6084], ["Ga", 0.1712, 0.8402, 0.6101], ["Ga", 1.0, 0.0031, 0.607], ["Ga", 0.1662, 0.3353, 0.6021], ["Ga", 0.3338, 0.6704, 0.6015], ["Ga", 0.3369, 0.1668, 0.6078], ["Ga", 0.505, 0.5039, 0.6119], ["Ga", 0.679, 0.8399, 0.6101], ["Ga", 0.5005, 0.9986, 0.6109], ["Ga", 0.6631, 0.3348, 0.6101], ["Ga", 0.8403, 0.6656, 0.6149], ["Ga", 0.8347, 0.1722, 0.6102], ["N", 0.1714, 0.6765, 0.5939], ["N", 0.3376, 0.0017, 0.5948], ["N", 0.1704, 0.17, 0.5951], ["N", 0.3359, 0.5028, 0.5957], ["N", 0.5064, 0.8337, 0.5958], ["N", 0.4996, 0.3378, 0.595], ["N", 0.673, 0.6684, 0.5978], ["N", 0.8361, 0.0074, 0.5944], ["N", 0.6651, 0.167, 0.5968], ["N", 0.8374, 0.4992, 0.5968], ["N", 0.0019, 0.8351, 0.5959], ["N", 0.0005, 0.3338, 0.5938], ["Ga", 0.1653, 0.6681, 0.5516], ["Ga", 0.3338, 0.9994, 0.5529], ["Ga", 0.1671, 0.1652, 0.5519], ["Ga", 0.3357, 0.5002, 0.5516], ["Ga", 0.5034, 0.8361, 0.5525], ["Ga", 0.5007, 0.3342, 0.553], ["Ga", 0.6688, 0.667, 0.5545], ["Ga", 0.8334, 0.0012, 0.5526], ["Ga", 0.6663, 0.1671, 0.5538], ["Ga", 0.833, 0.5005, 0.5541], ["Ga", 0.9992, 0.8318, 0.5536], ["Ga", 0.9978, 0.3328, 0.5517], ["N", 0.0, 0.5, 0.5391], ["N", 0.1667, 0.8333, 0.5391], ["N", 0.0, 0.0, 0.5391], ["N", 0.1667, 0.3333, 0.5391], ["N", 0.3333, 0.6667, 0.5391], ["N", 0.3333, 0.1667, 0.5391], ["N", 0.5, 0.5, 0.5391], ["N", 0.6667, 0.8333, 0.5391], ["N", 0.5, 0.0, 0.5391], ["N", 0.6667, 0.3333, 0.5391], ["N", 0.8333, 0.6667, 0.5391], ["N", 0.8333, 0.1667, 0.5391], ["Ga", 0.0, 0.5, 0.4966], ["Ga", 0.1667, 0.8333, 0.4966], ["Ga", 0.0, 0.0, 0.4966], ["Ga", 0.1667, 0.3333, 0.4966], ["Ga", 0.3333, 0.6667, 0.4966], ["Ga", 0.3333, 0.1667, 0.4966], ["Ga", 0.5, 0.5, 0.4966], ["Ga", 0.6667, 0.8333, 0.4966], ["Ga", 0.5, 0.0, 0.4966], ["Ga", 0.6667, 0.3333, 0.4966], ["Ga", 0.8333, 0.6667, 0.4966], ["Ga", 0.8333, 0.1667, 0.4966], ["N", 0.1667, 0.6667, 0.4827], ["N", 0.3333, 1.0, 0.4827], ["N", 0.1667, 0.1667, 0.4827], ["N", 0.3333, 0.5, 0.4827], ["N", 0.5, 0.8333, 0.4827], ["N", 0.5, 0.3333, 0.4827], ["N", 0.6667, 0.6667, 0.4827], ["N", 0.8333, 1.0, 0.4827], ["N", 0.6667, 0.1667, 0.4827], ["N", 0.8333, 0.5, 0.4827], ["N", 0.0, 0.8333, 0.4827], ["N", 1.0, 0.3333, 0.4827], ["Ga", 0.1667, 0.6667, 0.4402], ["Ga", 0.3333, 1.0, 0.4402], ["Ga", 0.1667, 0.1667, 0.4402], ["Ga", 0.3333, 0.5, 0.4402], ["Ga", 0.5, 0.8333, 0.4402], ["Ga", 0.5, 0.3333, 0.4402], ["Ga", 0.6667, 0.6667, 0.4402], ["Ga", 0.8333, 1.0, 0.4402], ["Ga", 0.6667, 0.1667, 0.4402], ["Ga", 0.8333, 0.5, 0.4402], ["Ga", 0.0, 0.8333, 0.4402], ["Ga", 1.0, 0.3333, 0.4402], ["N", 0.0, 0.5, 0.4263], ["N", 0.1667, 0.8333, 0.4263], ["N", 0.0, 0.0, 0.4263], ["N", 0.1667, 0.3333, 0.4263], ["N", 0.3333, 0.6667, 0.4263], ["N", 0.3333, 0.1667, 0.4263], ["N", 0.5, 0.5, 0.4263], ["N", 0.6667, 0.8333, 0.4263], ["N", 0.5, 0.0, 0.4263], ["N", 0.6667, 0.3333, 0.4263], ["N", 0.8333, 0.6667, 0.4263], ["N", 0.8333, 0.1667, 0.4263], ["Ga", 0.0, 0.5, 0.3838], ["Ga", 0.1667, 0.8333, 0.3838], ["Ga", 0.0, 0.0, 0.3838], ["Ga", 0.1667, 0.3333, 0.3838], ["Ga", 0.3333, 0.6667, 0.3838], ["Ga", 0.3333, 0.1667, 0.3838], ["Ga", 0.5, 0.5, 0.3838], ["Ga", 0.6667, 0.8333, 0.3838], ["Ga", 0.5, 0.0, 0.3838], ["Ga", 0.6667, 0.3333, 0.3838], ["Ga", 0.8333, 0.6667, 0.3838], ["Ga", 0.8333, 0.1667, 0.3838], ["N", 0.1667, 0.6667, 0.3699], ["N", 0.3333, 1.0, 0.3699], ["N", 0.1667, 0.1667, 0.3699], ["N", 0.3333, 0.5, 0.3699], ["N", 0.5, 0.8333, 0.3699], ["N", 0.5, 0.3333, 0.3699], ["N", 0.6667, 0.6667, 0.3699], ["N", 0.8333, 1.0, 0.3699], ["N", 0.6667, 0.1667, 0.3699], ["N", 0.8333, 0.5, 0.3699], ["N", 0.0, 0.8333, 0.3699], ["N", 1.0, 0.3333, 0.3699], ["H", 0.3333, 1.0, 0.3477], ["H", 0.1667, 0.1667, 0.3477], ["H", 0.3333, 0.5, 0.3477], ["H", 0.5, 0.8333, 0.3477], ["H", 0.6667, 0.6667, 0.3477], ["H", 0.6667, 0.1667, 0.3477], ["H", 0.8333, 0.5, 0.3477], ["H", 0.0, 0.8333, 0.3477], ["H", 1.0, 0.3333, 0.3477], ["Ga", 0.9963, 0.4964, 0.9987], ["Ga", 0.1594, 0.825, 0.9998], ["Ga", 0.9954, 0.9976, 0.9978], ["Ga", 0.1653, 0.3297, 0.0014], ["Ga", 0.3305, 0.6696, 0.9979], ["Ga", 0.333, 0.1603, 0.9984], ["Ga", 0.4957, 0.4971, 0.0005], ["Ga", 0.6641, 0.8301, 0.9982], ["Ga", 0.4994, 0.9964, 0.0091], ["Ga", 0.6618, 0.3297, 0.0014], ["Ga", 0.8279, 0.6606, 0.9999], ["Ga", 0.8342, 0.165, 0.0013], ["N", 0.1626, 0.6622, 0.0136], ["N", 0.3288, 0.9919, 0.0142], ["N", 0.1641, 0.1597, 0.0129], ["N", 0.3306, 0.5018, 0.013], ["N", 0.4999, 0.8294, 0.0147], ["N", 0.493, 0.3284, 0.0145], ["N", 0.6643, 0.6652, 0.0135], ["N", 0.8311, 0.9956, 0.0135], ["N", 0.6666, 0.1647, 0.0147], ["N", 0.8313, 0.4973, 0.014], ["N", 0.995, 0.831, 0.0127], ["N", 0.9989, 0.3321, 0.0146], ["Ga", 0.1662, 0.6657, 0.0559], ["Ga", 0.3306, 0.9992, 0.0573], ["Ga", 0.166, 0.1652, 0.0558], ["Ga", 0.3331, 0.5006, 0.056], ["Ga", 0.5002, 0.8302, 0.0573], ["Ga", 0.4986, 0.3327, 0.0565], ["Ga", 0.6667, 0.6667, 0.0561], ["Ga", 0.8334, 0.9989, 0.056], ["Ga", 0.6689, 0.1685, 0.0578], ["Ga", 0.8342, 0.5005, 0.0563], ["Ga", 0.999, 0.8334, 0.0558], ["Ga", 0.0004, 0.3341, 0.0566], ["N", 0.0, 0.5, 0.0703], ["N", 0.1667, 0.8333, 0.0703], ["N", 0.0, 0.0, 0.0703], ["N", 0.1667, 0.3333, 0.0703], ["N", 0.3333, 0.6667, 0.0703], ["N", 0.3333, 0.1667, 0.0703], ["N", 0.5, 0.5, 0.0703], ["N", 0.6667, 0.8333, 0.0703], ["N", 0.5, 0.0, 0.0703], ["N", 0.6667, 0.3333, 0.0703], ["N", 0.8333, 0.6667, 0.0703], ["N", 0.8333, 0.1667, 0.0703], ["Ga", 0.0, 0.5, 0.1128], ["Ga", 0.1667, 0.8333, 0.1128], ["Ga", 0.0, 0.0, 0.1128], ["Ga", 0.1667, 0.3333, 0.1128], ["Ga", 0.3333, 0.6667, 0.1128], ["Ga", 0.3333, 0.1667, 0.1128], ["Ga", 0.5, 0.5, 0.1128], ["Ga", 0.6667, 0.8333, 0.1128], ["Ga", 0.5, 0.0, 0.1128], ["Ga", 0.6667, 0.3333, 0.1128], ["Ga", 0.8333, 0.6667, 0.1128], ["Ga", 0.8333, 0.1667, 0.1128], ["N", 0.1667, 0.6667, 0.1267], ["N", 0.3333, 1.0, 0.1267], ["N", 0.1667, 0.1667, 0.1267], ["N", 0.3333, 0.5, 0.1267], ["N", 0.5, 0.8333, 0.1267], ["N", 0.5, 0.3333, 0.1267], ["N", 0.6667, 0.6667, 0.1267], ["N", 0.8333, 1.0, 0.1267], ["N", 0.6667, 0.1667, 0.1267], ["N", 0.8333, 0.5, 0.1267], ["N", 0.0, 0.8333, 0.1267], ["N", 1.0, 0.3333, 0.1267], ["Ga", 0.1667, 0.6667, 0.1692], ["Ga", 0.3333, 1.0, 0.1692], ["Ga", 0.1667, 0.1667, 0.1692], ["Ga", 0.3333, 0.5, 0.1692], ["Ga", 0.5, 0.8333, 0.1692], ["Ga", 0.5, 0.3333, 0.1692], ["Ga", 0.6667, 0.6667, 0.1692], ["Ga", 0.8333, 1.0, 0.1692], ["Ga", 0.6667, 0.1667, 0.1692], ["Ga", 0.8333, 0.5, 0.1692], ["Ga", 0.0, 0.8333, 0.1692], ["Ga", 1.0, 0.3333, 0.1692], ["N", 0.0, 0.5, 0.1831], ["N", 0.1667, 0.8333, 0.1831], ["N", 0.0, 0.0, 0.1831], ["N", 0.1667, 0.3333, 0.1831], ["N", 0.3333, 0.6667, 0.1831], ["N", 0.3333, 0.1667, 0.1831], ["N", 0.5, 0.5, 0.1831], ["N", 0.6667, 0.8333, 0.1831], ["N", 0.5, 0.0, 0.1831], ["N", 0.6667, 0.3333, 0.1831], ["N", 0.8333, 0.6667, 0.1831], ["N", 0.8333, 0.1667, 0.1831], ["Ga", 0.0, 0.5, 0.2257], ["Ga", 0.1667, 0.8333, 0.2257], ["Ga", 0.0, 0.0, 0.2257], ["Ga", 0.1667, 0.3333, 0.2257], ["Ga", 0.3333, 0.6667, 0.2257], ["Ga", 0.3333, 0.1667, 0.2257], ["Ga", 0.5, 0.5, 0.2257], ["Ga", 0.6667, 0.8333, 0.2257], ["Ga", 0.5, 0.0, 0.2257], ["Ga", 0.6667, 0.3333, 0.2257], ["Ga", 0.8333, 0.6667, 0.2257], ["Ga", 0.8333, 0.1667, 0.2257], ["N", 0.1667, 0.6667, 0.2396], ["N", 0.3333, 1.0, 0.2396], ["N", 0.1667, 0.1667, 0.2396], ["N", 0.3333, 0.5, 0.2396], ["N", 0.5, 0.8333, 0.2396], ["N", 0.5, 0.3333, 0.2396], ["N", 0.6667, 0.6667, 0.2396], ["N", 0.8333, 1.0, 0.2396], ["N", 0.6667, 0.1667, 0.2396], ["N", 0.8333, 0.5, 0.2396], ["N", 0.0, 0.8333, 0.2396], ["N", 1.0, 0.3333, 0.2396], ["H", 0.3333, 1.0, 0.2617], ["H", 0.1667, 0.1667, 0.2617], ["H", 0.3333, 0.5, 0.2617], ["H", 0.5, 0.8333, 0.2617], ["H", 0.6667, 0.6667, 0.2617], ["H", 0.6667, 0.1667, 0.2617], ["H", 0.8333, 0.5, 0.2617], ["H", 0.0, 0.8333, 0.2617], ["H", 1.0, 0.3333, 0.2617], ["O", 0.6469, 0.3258, 0.9627], ["O", 0.8829, 0.3787, 0.8662], ["O", 0.3512, 0.7177, 0.9594], ["Hf", 0.8468, 0.3409, 0.8237], ["La", 0.9216, 0.5861, 0.7578], ["La", 0.505, 0.7783, 0.6794], ["O", 0.6958, 0.9724, 0.7018], ["O", 0.47, 0.4252, 0.8492], ["Hf", 0.5401, 0.8819, 0.8746], ["Hf", 0.1298, 0.381, 0.8008], ["La", 0.8737, 0.4505, 0.67], ["O", 0.9804, 0.3743, 0.7722], ["O", 0.9546, 0.2285, 0.8273], ["O", 0.9183, 0.7678, 0.896], ["O", 0.4876, 0.1759, 0.6981], ["O", 0.8243, 0.4835, 0.799], ["O", 0.165, 0.9555, 0.9097], ["O", 0.3096, 0.5998, 0.7982], ["O", 0.1787, 0.4531, 0.911], ["Hf", 0.1901, 0.0517, 0.7864], ["Hf", 0.7421, 0.7396, 0.8731], ["O", 0.1148, 0.7545, 0.8566], ["N", 0.8778, 0.6689, 0.6548], ["Hf", 0.6197, 0.438, 0.8042], ["Hf", 0.8398, 0.8123, 0.8071], ["Hf", 0.8536, 0.0469, 0.6748], ["O", 0.4706, 0.9523, 0.6495], ["O", 0.8208, 0.6499, 0.9579], ["O", 0.1793, 0.9858, 0.698], ["O", 0.7218, 0.3857, 0.9073], ["N", 0.9025, 0.192, 0.9047], ["La", 0.3567, 0.9205, 0.9325], ["Hf", 0.4495, 0.5923, 0.8272], ["Hf", 0.9881, 0.8184, 0.9373], ["Hf", 0.6322, 0.9631, 0.8021], ["O", 0.9302, 0.45, 0.7184], ["N", 0.3775, 0.8626, 0.7082], ["O", 0.0562, 0.5035, 0.8224], ["Hf", 0.4609, 0.3163, 0.6715], ["O", 0.5062, 0.5068, 0.9605], ["Hf", 0.4819, 0.1184, 0.833], ["O", 0.8492, 0.1661, 0.9615], ["O", 0.0429, 0.008, 0.7549], ["O", 0.1828, 0.8663, 0.6498], ["O", 0.8067, 0.9662, 0.7876], ["O", 0.5156, 0.6839, 0.8689], ["N", 0.9141, 0.9131, 0.8482], ["La", 0.1193, 0.5499, 0.8724], ["O", 0.1651, 0.2038, 0.8067], ["O", 0.4945, 0.5146, 0.793], ["O", 0.7238, 0.6335, 0.8322], ["Hf", 0.0608, 0.3789, 0.7321], ["O", 0.1672, 0.7075, 0.7608], ["O", 0.716, 0.0878, 0.8553], ["O", 0.5209, 0.8946, 0.7669], ["O", 0.6108, 0.0312, 0.9159], ["O", 0.4752, 0.4875, 0.6512], ["La", 0.4153, 0.6123, 0.9244], ["O", 0.2406, 0.547, 0.7225], ["Hf", 0.767, 0.0026, 0.9315], ["O", 0.4287, 0.2444, 0.8097], ["O", 0.4625, 0.9149, 0.8337], ["N", 0.7404, 0.9061, 0.8916], ["La", 0.2158, 0.7663, 0.8101], ["La", 0.2254, 0.1901, 0.9271], ["Hf", 0.0166, 0.338, 0.9389], ["O", 0.652, 0.1596, 0.8015], ["O", 0.6424, 0.3456, 0.6498], ["O", 0.0118, 0.2012, 0.7076], ["La", 0.5039, 0.1406, 0.7513], ["La", 0.4219, 0.455, 0.7446], ["O", 0.3245, 0.1188, 0.96], ["O", 0.0406, 0.8496, 0.8], ["O", 0.9908, 0.4769, 0.959], ["O", 0.9173, 0.923, 0.7001], ["Hf", 0.5711, 0.3711, 0.8791], ["O", 0.6573, 0.3365, 0.8386], ["O", 0.8521, 0.195, 0.6499], ["O", 0.3066, 0.1645, 0.7505], ["O", 0.6497, 0.5757, 0.9004], ["O", 0.975, 0.9764, 0.9551], ["O", 0.2453, 0.4263, 0.8411], ["O", 0.4443, 0.3411, 0.9126], ["O", 0.0648, 0.5093, 0.6454], ["Hf", 0.0886, 0.9119, 0.8676], ["O", 0.9958, 0.0111, 0.6471], ["O", 0.7862, 0.7041, 0.7684], ["O", 0.2553, 0.0452, 0.8403], ["O", 0.5178, 0.6961, 0.7273], ["Hf", 0.0107, 0.8625, 0.6693], ["O", 0.3399, 0.157, 0.6478], ["La", 0.7608, 0.8714, 0.7404], ["Hf", 0.6481, 0.4727, 0.9399], ["Hf", 0.3544, 0.9875, 0.6793], ["O", 0.6149, 0.7898, 0.8199], ["O", 0.1356, 0.8082, 0.9596], ["Hf", 0.3471, 0.7385, 0.7421], ["O", 0.6591, 0.8437, 0.9585], ["O", 0.1563, 0.3117, 0.9613], ["O", 0.1266, 0.1514, 0.8737], ["O", 0.338, 0.9915, 0.7876], ["O", 0.7034, 0.8789, 0.6493], ["O", 0.3257, 0.3082, 0.7026], ["O", 0.1877, 0.3394, 0.7591], ["Hf", 0.9093, 0.0933, 0.8644], ["Hf", 0.1472, 0.1219, 0.7209], ["N", 0.51, 0.1572, 0.8766], ["Hf", 0.7243, 0.2166, 0.8909], ["Hf", 0.2757, 0.2517, 0.8424], ["N", 0.3629, 0.7782, 0.8971], ["O", 0.603, 0.3817, 0.7609]]}, "structure_after_r2scan": {"lattice_angstrom": [[9.567, 5.524, 0.0], [-9.567, 5.524, 0.0], [0.0, 0.0, 46.039]], "sites_fractional": [["Ga", 0.0113, 0.5053, 0.6086], ["Ga", 0.171, 0.8406, 0.6104], ["Ga", 0.9999, 0.0026, 0.6079], ["Ga", 0.1657, 0.3356, 0.6035], ["Ga", 0.3335, 0.6704, 0.6023], ["Ga", 0.3362, 0.1667, 0.6084], ["Ga", 0.5047, 0.5028, 0.6124], ["Ga", 0.6792, 0.8397, 0.6108], ["Ga", 0.4999, 0.9981, 0.6115], ["Ga", 0.6619, 0.3341, 0.6106], ["Ga", 0.8397, 0.665, 0.616], ["Ga", 0.8345, 0.1712, 0.6108], ["N", 0.1712, 0.6764, 0.5942], ["N", 0.3377, 0.002, 0.595], ["N", 0.1696, 0.1701, 0.5953], ["N", 0.3356, 0.5026, 0.5959], ["N", 0.5064, 0.8336, 0.596], ["N", 0.499, 0.3371, 0.5951], ["N", 0.6725, 0.668, 0.598], ["N", 0.8365, 0.0071, 0.5947], ["N", 0.665, 0.1665, 0.597], ["N", 0.8366, 0.4989, 0.5971], ["N", 0.0015, 0.8349, 0.5962], ["N", 0.0002, 0.3333, 0.5939], ["Ga", 0.1654, 0.6684, 0.552], ["Ga", 0.3339, 0.9996, 0.5533], ["Ga", 0.167, 0.1654, 0.5524], ["Ga", 0.3355, 0.5001, 0.5521], ["Ga", 0.5035, 0.836, 0.5529], ["Ga", 0.5005, 0.3341, 0.5533], ["Ga", 0.6689, 0.6669, 0.555], ["Ga", 0.8335, 0.0013, 0.553], ["Ga", 0.6662, 0.167, 0.5542], ["Ga", 0.8328, 0.5005, 0.5545], ["Ga", 0.9991, 0.8318, 0.554], ["Ga", 0.9979, 0.3326, 0.5521], ["N", 0.0, 0.5, 0.5391], ["N", 0.1667, 0.8333, 0.5391], ["N", 0.0, 0.0, 0.5391], ["N", 0.1667, 0.3333, 0.5391], ["N", 0.3333, 0.6667, 0.5391], ["N", 0.3333, 0.1667, 0.5391], ["N", 0.5, 0.5, 0.5391], ["N", 0.6667, 0.8333, 0.5391], ["N", 0.5, 0.0, 0.5391], ["N", 0.6667, 0.3333, 0.5391], ["N", 0.8333, 0.6667, 0.5391], ["N", 0.8333, 0.1667, 0.5391], ["Ga", 0.0, 0.5, 0.4966], ["Ga", 0.1667, 0.8333, 0.4966], ["Ga", 0.0, 0.0, 0.4966], ["Ga", 0.1667, 0.3333, 0.4966], ["Ga", 0.3333, 0.6667, 0.4966], ["Ga", 0.3333, 0.1667, 0.4966], ["Ga", 0.5, 0.5, 0.4966], ["Ga", 0.6667, 0.8333, 0.4966], ["Ga", 0.5, 0.0, 0.4966], ["Ga", 0.6667, 0.3333, 0.4966], ["Ga", 0.8333, 0.6667, 0.4966], ["Ga", 0.8333, 0.1667, 0.4966], ["N", 0.1667, 0.6667, 0.4827], ["N", 0.3333, 1.0, 0.4827], ["N", 0.1667, 0.1667, 0.4827], ["N", 0.3333, 0.5, 0.4827], ["N", 0.5, 0.8333, 0.4827], ["N", 0.5, 0.3333, 0.4827], ["N", 0.6667, 0.6667, 0.4827], ["N", 0.8333, 1.0, 0.4827], ["N", 0.6667, 0.1667, 0.4827], ["N", 0.8333, 0.5, 0.4827], ["N", 0.0, 0.8333, 0.4827], ["N", 1.0, 0.3333, 0.4827], ["Ga", 0.1667, 0.6667, 0.4402], ["Ga", 0.3333, 1.0, 0.4402], ["Ga", 0.1667, 0.1667, 0.4402], ["Ga", 0.3333, 0.5, 0.4402], ["Ga", 0.5, 0.8333, 0.4402], ["Ga", 0.5, 0.3333, 0.4402], ["Ga", 0.6667, 0.6667, 0.4402], ["Ga", 0.8333, 1.0, 0.4402], ["Ga", 0.6667, 0.1667, 0.4402], ["Ga", 0.8333, 0.5, 0.4402], ["Ga", 0.0, 0.8333, 0.4402], ["Ga", 1.0, 0.3333, 0.4402], ["N", 0.0, 0.5, 0.4263], ["N", 0.1667, 0.8333, 0.4263], ["N", 0.0, 0.0, 0.4263], ["N", 0.1667, 0.3333, 0.4263], ["N", 0.3333, 0.6667, 0.4263], ["N", 0.3333, 0.1667, 0.4263], ["N", 0.5, 0.5, 0.4263], ["N", 0.6667, 0.8333, 0.4263], ["N", 0.5, 0.0, 0.4263], ["N", 0.6667, 0.3333, 0.4263], ["N", 0.8333, 0.6667, 0.4263], ["N", 0.8333, 0.1667, 0.4263], ["Ga", 0.0, 0.5, 0.3838], ["Ga", 0.1667, 0.8333, 0.3838], ["Ga", 0.0, 0.0, 0.3838], ["Ga", 0.1667, 0.3333, 0.3838], ["Ga", 0.3333, 0.6667, 0.3838], ["Ga", 0.3333, 0.1667, 0.3838], ["Ga", 0.5, 0.5, 0.3838], ["Ga", 0.6667, 0.8333, 0.3838], ["Ga", 0.5, 0.0, 0.3838], ["Ga", 0.6667, 0.3333, 0.3838], ["Ga", 0.8333, 0.6667, 0.3838], ["Ga", 0.8333, 0.1667, 0.3838], ["N", 0.1667, 0.6667, 0.3699], ["N", 0.3333, 1.0, 0.3699], ["N", 0.1667, 0.1667, 0.3699], ["N", 0.3333, 0.5, 0.3699], ["N", 0.5, 0.8333, 0.3699], ["N", 0.5, 0.3333, 0.3699], ["N", 0.6667, 0.6667, 0.3699], ["N", 0.8333, 1.0, 0.3699], ["N", 0.6667, 0.1667, 0.3699], ["N", 0.8333, 0.5, 0.3699], ["N", 0.0, 0.8333, 0.3699], ["N", 1.0, 0.3333, 0.3699], ["H", 0.3333, 1.0, 0.3477], ["H", 0.1667, 0.1667, 0.3477], ["H", 0.3333, 0.5, 0.3477], ["H", 0.5, 0.8333, 0.3477], ["H", 0.6667, 0.6667, 0.3477], ["H", 0.6667, 0.1667, 0.3477], ["H", 0.8333, 0.5, 0.3477], ["H", 0.0, 0.8333, 0.3477], ["H", 1.0, 0.3333, 0.3477], ["Ga", 0.9983, 0.4973, 0.9987], ["Ga", 0.1637, 0.826, 0.9998], ["Ga", 0.9996, 0.0, 0.9985], ["Ga", 0.1675, 0.3316, 0.0011], ["Ga", 0.3345, 0.6706, 0.9966], ["Ga", 0.3377, 0.1615, 0.9987], ["Ga", 0.499, 0.496, 0.9988], ["Ga", 0.6682, 0.8315, 0.9986], ["Ga", 0.5018, 0.9973, 0.0081], ["Ga", 0.666, 0.3322, 0.0018], ["Ga", 0.8341, 0.6649, 0.0013], ["Ga", 0.8372, 0.1651, 0.0018], ["N", 0.1663, 0.6625, 0.0133], ["N", 0.3315, 0.9926, 0.0145], ["N", 0.1688, 0.1628, 0.0131], ["N", 0.3353, 0.5028, 0.0124], ["N", 0.5026, 0.8306, 0.0144], ["N", 0.4967, 0.33, 0.0146], ["N", 0.666, 0.6641, 0.0134], ["N", 0.8346, 0.9963, 0.0143], ["N", 0.669, 0.1655, 0.0148], ["N", 0.8354, 0.5, 0.0147], ["N", 0.0005, 0.8338, 0.0135], ["N", 0.0018, 0.3336, 0.0148], ["Ga", 0.1667, 0.6655, 0.0555], ["Ga", 0.3311, 0.9992, 0.0571], ["Ga", 0.1666, 0.1658, 0.0557], ["Ga", 0.334, 0.501, 0.0553], ["Ga", 0.5002, 0.8304, 0.0568], ["Ga", 0.4988, 0.3333, 0.0563], ["Ga", 0.6663, 0.6661, 0.0558], ["Ga", 0.8337, 0.9988, 0.0562], ["Ga", 0.6687, 0.1682, 0.0575], ["Ga", 0.8347, 0.5007, 0.0565], ["Ga", 1.0, 0.8339, 0.056], ["Ga", 0.0009, 0.3345, 0.0565], ["N", 0.0, 0.5, 0.0703], ["N", 0.1667, 0.8333, 0.0703], ["N", 0.0, 0.0, 0.0703], ["N", 0.1667, 0.3333, 0.0703], ["N", 0.3333, 0.6667, 0.0703], ["N", 0.3333, 0.1667, 0.0703], ["N", 0.5, 0.5, 0.0703], ["N", 0.6667, 0.8333, 0.0703], ["N", 0.5, 0.0, 0.0703], ["N", 0.6667, 0.3333, 0.0703], ["N", 0.8333, 0.6667, 0.0703], ["N", 0.8333, 0.1667, 0.0703], ["Ga", 0.0, 0.5, 0.1128], ["Ga", 0.1667, 0.8333, 0.1128], ["Ga", 0.0, 0.0, 0.1128], ["Ga", 0.1667, 0.3333, 0.1128], ["Ga", 0.3333, 0.6667, 0.1128], ["Ga", 0.3333, 0.1667, 0.1128], ["Ga", 0.5, 0.5, 0.1128], ["Ga", 0.6667, 0.8333, 0.1128], ["Ga", 0.5, 0.0, 0.1128], ["Ga", 0.6667, 0.3333, 0.1128], ["Ga", 0.8333, 0.6667, 0.1128], ["Ga", 0.8333, 0.1667, 0.1128], ["N", 0.1667, 0.6667, 0.1267], ["N", 0.3333, 1.0, 0.1267], ["N", 0.1667, 0.1667, 0.1267], ["N", 0.3333, 0.5, 0.1267], ["N", 0.5, 0.8333, 0.1267], ["N", 0.5, 0.3333, 0.1267], ["N", 0.6667, 0.6667, 0.1267], ["N", 0.8333, 1.0, 0.1267], ["N", 0.6667, 0.1667, 0.1267], ["N", 0.8333, 0.5, 0.1267], ["N", 0.0, 0.8333, 0.1267], ["N", 1.0, 0.3333, 0.1267], ["Ga", 0.1667, 0.6667, 0.1692], ["Ga", 0.3333, 1.0, 0.1692], ["Ga", 0.1667, 0.1667, 0.1692], ["Ga", 0.3333, 0.5, 0.1692], ["Ga", 0.5, 0.8333, 0.1692], ["Ga", 0.5, 0.3333, 0.1692], ["Ga", 0.6667, 0.6667, 0.1692], ["Ga", 0.8333, 1.0, 0.1692], ["Ga", 0.6667, 0.1667, 0.1692], ["Ga", 0.8333, 0.5, 0.1692], ["Ga", 0.0, 0.8333, 0.1692], ["Ga", 1.0, 0.3333, 0.1692], ["N", 0.0, 0.5, 0.1831], ["N", 0.1667, 0.8333, 0.1831], ["N", 0.0, 0.0, 0.1831], ["N", 0.1667, 0.3333, 0.1831], ["N", 0.3333, 0.6667, 0.1831], ["N", 0.3333, 0.1667, 0.1831], ["N", 0.5, 0.5, 0.1831], ["N", 0.6667, 0.8333, 0.1831], ["N", 0.5, 0.0, 0.1831], ["N", 0.6667, 0.3333, 0.1831], ["N", 0.8333, 0.6667, 0.1831], ["N", 0.8333, 0.1667, 0.1831], ["Ga", 0.0, 0.5, 0.2257], ["Ga", 0.1667, 0.8333, 0.2257], ["Ga", 0.0, 0.0, 0.2257], ["Ga", 0.1667, 0.3333, 0.2257], ["Ga", 0.3333, 0.6667, 0.2257], ["Ga", 0.3333, 0.1667, 0.2257], ["Ga", 0.5, 0.5, 0.2257], ["Ga", 0.6667, 0.8333, 0.2257], ["Ga", 0.5, 0.0, 0.2257], ["Ga", 0.6667, 0.3333, 0.2257], ["Ga", 0.8333, 0.6667, 0.2257], ["Ga", 0.8333, 0.1667, 0.2257], ["N", 0.1667, 0.6667, 0.2396], ["N", 0.3333, 1.0, 0.2396], ["N", 0.1667, 0.1667, 0.2396], ["N", 0.3333, 0.5, 0.2396], ["N", 0.5, 0.8333, 0.2396], ["N", 0.5, 0.3333, 0.2396], ["N", 0.6667, 0.6667, 0.2396], ["N", 0.8333, 1.0, 0.2396], ["N", 0.6667, 0.1667, 0.2396], ["N", 0.8333, 0.5, 0.2396], ["N", 0.0, 0.8333, 0.2396], ["N", 1.0, 0.3333, 0.2396], ["H", 0.3333, 1.0, 0.2617], ["H", 0.1667, 0.1667, 0.2617], ["H", 0.3333, 0.5, 0.2617], ["H", 0.5, 0.8333, 0.2617], ["H", 0.6667, 0.6667, 0.2617], ["H", 0.6667, 0.1667, 0.2617], ["H", 0.8333, 0.5, 0.2617], ["H", 0.0, 0.8333, 0.2617], ["H", 1.0, 0.3333, 0.2617], ["O", 0.6631, 0.3378, 0.9634], ["O", 0.87, 0.376, 0.8674], ["O", 0.3587, 0.7171, 0.9584], ["Hf", 0.8412, 0.3445, 0.8247], ["La", 0.9119, 0.5722, 0.7567], ["La", 0.5079, 0.7774, 0.6799], ["O", 0.6989, 0.9731, 0.7027], ["O", 0.4681, 0.4156, 0.8428], ["Hf", 0.5348, 0.863, 0.869], ["Hf", 0.1246, 0.3832, 0.8024], ["La", 0.8698, 0.4407, 0.6702], ["O", 0.9751, 0.3735, 0.7731], ["O", 0.9514, 0.2313, 0.8294], ["O", 0.9194, 0.7752, 0.8975], ["O", 0.4838, 0.1731, 0.6985], ["O", 0.8251, 0.4934, 0.8004], ["O", 0.1702, 0.9596, 0.91], ["O", 0.3007, 0.5851, 0.7982], ["O", 0.1706, 0.4557, 0.9112], ["Hf", 0.2055, 0.0809, 0.7892], ["Hf", 0.7436, 0.7432, 0.8745], ["O", 0.1181, 0.7686, 0.857], ["N", 0.877, 0.6676, 0.6558], ["Hf", 0.6196, 0.4456, 0.802], ["Hf", 0.8579, 0.8194, 0.808], ["Hf", 0.8568, 0.0484, 0.6762], ["O", 0.4684, 0.9506, 0.6497], ["O", 0.8383, 0.6639, 0.9598], ["O", 0.1762, 0.9756, 0.7001], ["O", 0.7109, 0.3844, 0.9082], ["N", 0.8923, 0.1899, 0.9057], ["La", 0.3594, 0.9173, 0.9298], ["Hf", 0.446, 0.5863, 0.8274], ["Hf", 0.0022, 0.8313, 0.9376], ["Hf", 0.6183, 0.9673, 0.8028], ["O", 0.9277, 0.4393, 0.7176], ["N", 0.3697, 0.8506, 0.7071], ["O", 0.0509, 0.5058, 0.8235], ["Hf", 0.4548, 0.3121, 0.6725], ["O", 0.5106, 0.4929, 0.9585], ["Hf", 0.4743, 0.1313, 0.8327], ["O", 0.8568, 0.1645, 0.9628], ["O", 0.044, 0.0221, 0.7589], ["O", 0.1811, 0.8673, 0.6499], ["O", 0.7807, 0.9407, 0.7914], ["O", 0.5178, 0.6641, 0.871], ["N", 0.9083, 0.916, 0.8498], ["La", 0.1103, 0.5551, 0.873], ["O", 0.1863, 0.2326, 0.8125], ["O", 0.5154, 0.5448, 0.7907], ["O", 0.7192, 0.6481, 0.8323], ["Hf", 0.0575, 0.3714, 0.7335], ["O", 0.1641, 0.7072, 0.7605], ["O", 0.7022, 0.0822, 0.8563], ["O", 0.5082, 0.8937, 0.7677], ["O", 0.6085, 0.0508, 0.9229], ["O", 0.474, 0.4862, 0.6514], ["La", 0.4122, 0.6008, 0.921], ["O", 0.2401, 0.5381, 0.7252], ["Hf", 0.7565, 0.0064, 0.9319], ["O", 0.4486, 0.2484, 0.7997], ["O", 0.4507, 0.9357, 0.8331], ["N", 0.7259, 0.9043, 0.892], ["La", 0.2151, 0.7731, 0.8097], ["La", 0.2287, 0.1907, 0.9296], ["Hf", 0.013, 0.3374, 0.9388], ["O", 0.6586, 0.167, 0.801], ["O", 0.6393, 0.3428, 0.65], ["O", 0.0085, 0.1975, 0.7081], ["La", 0.506, 0.1552, 0.7539], ["La", 0.4097, 0.453, 0.7453], ["O", 0.3412, 0.1259, 0.9604], ["O", 0.061, 0.8786, 0.8055], ["O", 0.9865, 0.4762, 0.9592], ["O", 0.9213, 0.9257, 0.7017], ["Hf", 0.569, 0.3803, 0.8779], ["O", 0.651, 0.3427, 0.8379], ["O", 0.8522, 0.1941, 0.6503], ["O", 0.3055, 0.1714, 0.7504], ["O", 0.649, 0.5726, 0.9024], ["O", 0.9952, 0.9861, 0.9571], ["O", 0.2458, 0.447, 0.8467], ["O", 0.3945, 0.3444, 0.8989], ["O", 0.0637, 0.5065, 0.6455], ["Hf", 0.0896, 0.924, 0.8673], ["O", 0.9967, 0.01, 0.6478], ["O", 0.8106, 0.7167, 0.7687], ["O", 0.2642, 0.0815, 0.8424], ["O", 0.518, 0.6968, 0.7277], ["Hf", 0.0109, 0.8618, 0.6702], ["O", 0.334, 0.1569, 0.6482], ["La", 0.757, 0.8659, 0.7422], ["Hf", 0.6794, 0.4926, 0.9411], ["Hf", 0.3521, 0.9835, 0.6803], ["O", 0.5636, 0.7963, 0.8272], ["O", 0.144, 0.812, 0.9599], ["Hf", 0.3423, 0.7363, 0.7422], ["O", 0.6714, 0.8456, 0.9594], ["O", 0.159, 0.318, 0.9612], ["O", 0.1044, 0.142, 0.8791], ["O", 0.3326, 0.9977, 0.789], ["O", 0.7064, 0.8797, 0.6497], ["O", 0.3167, 0.3024, 0.7024], ["O", 0.1761, 0.3272, 0.7611], ["Hf", 0.8954, 0.0915, 0.8658], ["Hf", 0.1404, 0.114, 0.7224], ["N", 0.5072, 0.1685, 0.8776], ["Hf", 0.7066, 0.2114, 0.8921], ["Hf", 0.2617, 0.272, 0.853], ["N", 0.3638, 0.7729, 0.8939], ["O", 0.622, 0.4042, 0.7576]]}, "definitions": "The barrier for holes is the channel's valence edge less the insulator's, and that for electrons is the insulator's conduction edge less the channel's. By our own rule, the glass's valence edge passes over one filled level for every 20 anions, which in oxides usually puts it 0.2 to 0.7 eV under the highest, and with nitrogen can put it further. Its conduction edge passes over up to as many empty levels that are spread over fewer than ten atoms.", "run_times": ["r²SCAN and HSE06 on the channel's crystal (4 atoms): 11 s on 16 vCPUs (Intel Xeon).", "melt, quench and vibrations of the glass with PET-MAD, 6 runs (94 atoms): 1,290 to 2,328 s each on 4 vCPUs (AMD EPYC, Intel Xeon).", "r²SCAN relaxation of the glass in the DFT code, 6 runs (94 atoms): 141 to 1,200 s each on 16 vCPUs (AMD EPYC, Intel Xeon).", "levels of the glass in the DFT code, once with HSE06 and twice with dielectric-dependent PBE0, 6 runs (94 atoms): 397 to 1,052 s each on 16 vCPUs (AMD EPYC, Intel Xeon).", "melt and quench of the insulator on the channel with PET-MAD, 10 runs (279 atoms): 992 to 2,519 s each on 16 vCPUs (AMD EPYC, Intel Xeon).", "r²SCAN relaxation of the stack in the DFT code, 10 runs (369 atoms): 475 to 1,015 s each on 16 vCPUs (AMD EPYC, Intel Xeon)."]}